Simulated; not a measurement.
{"material": "YPt₃ on GaAs(110)", "family": "metallic compounds on III–V and II–VI semiconductors", "design": {"semiconductor": "GaAs", "face": "(110)", "contact": "YPt3"}, "name": "YPt₃ on GaAs(110)", "semiconductor": "GaAs", "semiconductor_face": "(110)", "contact": "YPt3", "contact_structure": "relaxed from COD 1537937", "contact_space_group": "Pm-3m", "spin": "none, so any magnetic order is left out", "terminating_element": null, "segregated_element": null, "method": "Periodic cells of alternating semiconductor and contact, each with two interfaces and its own orientation of the contact, which takes the strain. The learned potential PET-MAD chose each cell's endings and arrangement. Our DFT code then relaxed all but the semiconductor's middle in r²SCAN (PAW, 480 eV). A barrier joins r²SCAN's Fermi level to the bulk's HSE06 band edges through the electrostatic potential in that middle, with spin–orbit coupling in the valence edge. It and the interface energy are means of the cell's two interfaces. The interface energy is against the bulk semiconductor and the strained contact, whose strain energy is the learned potential's, at the chemical potentials given, and against the pure element for any added atoms. A relaxation has settled once its forces are under 0.12 eV/Å and the next step promises under 0.03 eV, or once they are under 0.35 eV/Å and two steps have gained under 0.03 eV.", "check_against_measurements": {"summary": "This method failed its comparison with measurements on such contacts. Against 47 published barriers of cleanly laid contacts on III–V crystals, nearly all pure metals and two on an antimony-covered face, it was 0.30 eV off (root mean square), and 0.19 eV too low on average. The difference between two contacts on one crystal was 0.22 eV off, which is worse than the 0.17 eV of predicting none, though the difference between two semiconductors under one metal did beat that. These compounds, the ordered alloys and interface energies are unchecked. So these values are this method's, and aren't known to be a real contact's.", "properties": {}}, "notes": ["arsenic's chemical potential is against its layers as r²SCAN relaxed them, which lie much further apart than in grey arsenic", "every interface is clean and at 0 K; the search lets the outer 3 to 4 Å of each crystal mix, which for a reactive metal can take up most or all of the contact, as that may be only 11 Å thick", "the search is short and can miss the lowest arrangement, and the barriers have no image lowering or band bending", "the k-mesh is shifted to leave out the zone's centre, so states at a band's very edge aren't sampled; a negative barrier means that the Fermi level lies in the band, and its size is rough", "VASP supplied the band edges' small steps from the k-mesh to the true extrema, and the spin–orbit shift"], "caution": "Some of these results are doubtful; see the notes after them.", "electron_barrier_eV": 0.85, "hole_barrier_eV": 0.38, "hse06_band_gap_eV": 1.23, "interface_energy_J_per_m2": 0.28, "values_are": "means over the cells", "cells_without_a_result": 0, "barrier_standard_error_eV": 0.08, "barrier_standard_error_is": "from the 0.14 eV by which such a contact's cells usually scatter", "chemical_potentials_against_the_elements_eV": {"Ga": -0.45, "As": -0.45, "Y": -2.14, "Pt": -0.71}, "cells": [{"contact_face": "(110)", "contact_strains_percent": [-2.1, -2.1], "area_angstrom2": 45.5, "formula": "As27Ga25Pt24Y10", "electron_barrier_eV": 0.71, "hole_barrier_eV": 0.52, "interface_energy_J_per_m2": 0.04, "rough_electron_barriers_at_the_semiconductors_upper_and_lower_faces_from_the_field_in_its_middle_eV": [0.53, 0.89], "k_mesh": [4, 4, 1], "largest_force_eV_per_angstrom": 0.052, "relaxation_settled": true, "thickest_mixed_layer_angstrom": 0.0, "contact_atoms": 34, "contact_atoms_over_3.6_angstrom_from_the_semiconductors": 20, "structure_from_the_learned_potential": {"lattice_angstrom": [[4.01, 5.671, 0.0], [-4.01, 5.671, 0.0], [1.865, 2.754, 39.046]], "species": ["Y", "Y", "Pt", "Pt", "Pt", "Pt", "Pt", "Pt", "Pt", "Y", "Y", "As", "Ga", "Ga", "As", "As", "Ga", "As", "As", "Ga", "Ga", "Ga", "Ga", "As", "As", "Ga", "As", "Ga", "As", "Ga", "As", "Ga", "As", "Ga", "As", "Ga", "As", "Ga", "As", "Ga", "As", "Ga", "As", "Ga", "As", "Ga", "As", "Ga", "As", "Ga", "As", "Ga", "As", "As", "As", "Ga", "Ga", "Ga", "Ga", "As", "As", "As", "As", "Y", "Y", "Pt", "Pt", "Pt", "Pt", "Pt", "Pt", "Pt", "Y", "Y", "Pt", "Pt", "Pt", "Pt", "Y", "Y", "Pt", "Pt", "Pt", "Pt", "Pt", "Pt"], "cartesian_positions_angstrom": [[-1.855, 7.585, -17.591], [2.136, 7.571, -17.511], [-1.85, 4.721, -17.515], [2.116, 4.75, -17.503], [-3.842, 6.048, -16.14], [0.152, 9.04, -16.038], [0.121, 3.391, -16.027], [0.133, 6.114, -16.021], [-1.837, 7.608, -14.516], [2.138, 4.815, -14.391], [-1.867, 4.751, -14.344], [-0.216, 1.77, -14.211], [0.605, 7.584, -14.04], [-1.942, 8.378, -12.103], [0.025, 4.267, -12.086], [-0.004, 10.072, -12.078], [1.944, 8.434, -11.97], [-1.983, 7.071, -10.034], [1.984, 7.052, -9.988], [-0.015, 5.608, -10.053], [0.009, 11.354, -10.031], [-1.993, 8.505, -8.03], [2.001, 8.515, -8.008], [0.002, 9.934, -8.02], [0.004, 4.24, -8.016], [0.0, 0.0, -6.015], [-2.005, 7.088, -6.015], [0.0, 5.671, -6.015], [2.005, 7.088, -6.015], [2.005, 2.835, -4.01], [0.0, 9.924, -4.01], [-2.005, 2.835, -4.01], [0.0, 4.253, -4.01], [-4.01, 5.671, -2.005], [-2.005, 7.088, -2.005], [0.0, 5.671, -2.005], [2.005, 7.088, -2.005], [2.005, 2.835, 0.0], [0.0, 9.924, 0.0], [-2.005, 2.835, 0.0], [0.0, 4.253, 0.0], [0.0, 0.0, 2.005], [-2.005, 7.088, 2.005], [0.0, 5.671, 2.005], [2.005, 7.088, 2.005], [-2.005, 8.506, 4.01], [0.0, 9.924, 4.01], [-2.005, 2.835, 4.01], [0.0, 4.253, 4.01], [0.0, 0.0, 6.015], [-2.005, 7.088, 6.015], [0.0, 5.671, 6.015], [2.005, 7.088, 6.015], [-0.003, 4.19, 7.998], [-0.001, 9.906, 8.017], [-1.983, 8.472, 8.038], [1.979, 8.47, 8.039], [-0.007, 5.675, 9.891], [-0.003, 11.22, 10.068], [-2.022, 7.168, 10.085], [2.016, 7.164, 10.086], [-1.588, 4.591, 12.164], [1.578, 4.587, 12.167], [-0.002, 7.513, 12.378], [-0.006, 1.972, 12.394], [-0.004, 10.436, 12.451], [2.005, 6.143, 14.023], [-2.008, 6.142, 14.023], [-2.036, 3.171, 14.102], [-1.978, 8.838, 14.103], [-0.001, 1.828, 15.502], [-0.001, 7.479, 15.508], [-0.0, 4.662, 15.516], [-0.001, 10.343, 15.607], [2.0, 3.247, 17.029], [-2.0, 3.248, 17.025], [1.997, 6.078, 17.025], [-1.999, 6.079, 17.023], [-0.003, 1.824, 18.524], [0.0, 7.501, 18.525], [0.002, 4.663, 18.518], [0.001, 10.335, 18.526], [-2.002, 6.076, 20.011], [1.998, 6.076, 20.018], [1.999, 3.244, 20.009], [-2.003, 3.25, 20.012]]}, "structure_relaxed_in_r2scan": {"lattice_angstrom": [[4.01, 5.671, 0.0], [-4.01, 5.671, 0.0], [1.845, 2.768, 39.058]], "species": ["Y", "Y", "Pt", "Pt", "Pt", "Pt", "Pt", "Pt", "Pt", "Y", "Y", "As", "Ga", "Ga", "As", "As", "Ga", "As", "As", "Ga", "Ga", "Ga", "Ga", "As", "As", "Ga", "As", "Ga", "As", "Ga", "As", "Ga", "As", "Ga", "As", "Ga", "As", "Ga", "As", "Ga", "As", "Ga", "As", "Ga", "As", "Ga", "As", "Ga", "As", "Ga", "As", "Ga", "As", "As", "As", "Ga", "Ga", "Ga", "Ga", "As", "As", "As", "As", "Y", "Y", "Pt", "Pt", "Pt", "Pt", "Pt", "Pt", "Pt", "Y", "Y", "Pt", "Pt", "Pt", "Pt", "Y", "Y", "Pt", "Pt", "Pt", "Pt", "Pt", "Pt"], "cartesian_positions_angstrom": [[-1.834, 7.572, -17.606], [2.148, 7.564, -17.532], [-1.84, 4.704, -17.516], [2.138, 4.747, -17.499], [-3.824, 6.047, -16.148], [0.17, 9.023, -16.034], [0.148, 3.367, -16.044], [0.157, 6.1, -16.027], [-1.812, 7.582, -14.525], [2.156, 4.786, -14.384], [-1.853, 4.734, -14.35], [-0.201, 1.754, -14.214], [0.615, 7.558, -14.031], [-1.943, 8.375, -12.104], [0.001, 4.267, -12.089], [-0.026, 10.12, -12.067], [1.881, 8.443, -11.95], [-1.989, 7.089, -10.019], [1.958, 7.06, -9.967], [-0.033, 5.603, -10.039], [-0.0, 11.376, -10.008], [-2.001, 8.51, -8.023], [1.986, 8.52, -8.001], [-0.008, 9.945, -8.014], [-0.007, 4.244, -8.008], [0.0, 0.0, -6.015], [-2.005, 7.088, -6.015], [0.0, 5.671, -6.015], [2.005, 7.088, -6.015], [2.005, 2.835, -4.01], [0.0, 9.924, -4.01], [-2.005, 2.835, -4.01], [0.0, 4.253, -4.01], [-4.01, 5.671, -2.005], [-2.005, 7.088, -2.005], [0.0, 5.671, -2.005], [2.005, 7.088, -2.005], [2.005, 2.835, 0.0], [0.0, 9.924, 0.0], [-2.005, 2.835, 0.0], [0.0, 4.253, 0.0], [0.0, 0.0, 2.005], [-2.005, 7.088, 2.005], [0.0, 5.671, 2.005], [2.005, 7.088, 2.005], [-2.005, 8.506, 4.01], [0.0, 9.924, 4.01], [-2.005, 2.835, 4.01], [0.0, 4.253, 4.01], [0.0, 0.0, 6.015], [-2.005, 7.088, 6.015], [0.0, 5.671, 6.015], [2.005, 7.088, 6.015], [-0.001, 4.189, 7.98], [-0.001, 9.926, 8.014], [-1.972, 8.478, 8.023], [1.97, 8.476, 8.024], [-0.004, 5.726, 9.819], [-0.003, 11.22, 10.09], [-2.017, 7.194, 10.085], [2.014, 7.191, 10.085], [-1.586, 4.579, 12.173], [1.579, 4.569, 12.177], [-0.0, 7.494, 12.377], [0.003, 1.942, 12.408], [-0.004, 10.394, 12.489], [2.011, 6.118, 14.033], [-2.01, 6.117, 14.037], [-2.045, 3.164, 14.108], [-1.961, 8.833, 14.116], [0.001, 1.824, 15.508], [0.007, 7.465, 15.523], [0.001, 4.654, 15.537], [-0.0, 10.334, 15.628], [2.004, 3.241, 17.034], [-1.995, 3.241, 17.027], [2.001, 6.086, 17.021], [-1.997, 6.089, 17.012], [-0.001, 1.814, 18.532], [0.002, 7.503, 18.537], [-0.0, 4.659, 18.512], [0.002, 10.335, 18.53], [-2.001, 6.084, 20.027], [1.99, 6.081, 20.04], [1.987, 3.241, 20.026], [-1.999, 3.24, 20.029]]}}, {"contact_face": "(100)", "contact_strains_percent": [3.8, -2.1], "area_angstrom2": 68.2, "formula": "As37Ga37Pt42Y16", "electron_barrier_eV": 0.98, "hole_barrier_eV": 0.24, "interface_energy_J_per_m2": 0.39, "k_mesh": [6, 2, 1], "largest_force_eV_per_angstrom": 0.073, "relaxation_settled": true, "thickest_mixed_layer_angstrom": 0.2, "contact_atoms": 58, "contact_atoms_over_3.6_angstrom_from_the_semiconductors": 40, "structure_from_the_learned_potential": {"lattice_angstrom": [[0.0, 5.671, 0.0], [-12.029, 0.0, 0.0], [-4.779, -0.014, 40.346]], "species": ["Pt", "Pt", "Pt", "Pt", "Pt", "Pt", "Pt", "Pt", "Pt", "Pt", "Pt", "Pt", "Y", "Y", "Y", "Y", "As", "Ga", "As", "Ga", "Pt", "As", "Ga", "As", "Ga", "As", "Ga", "Ga", "Ga", "Ga", "As", "As", "As", "Ga", "As", "Ga", "As", "Ga", "As", "Ga", "As", "Ga", "As", "Ga", "As", "Ga", "As", "Ga", "As", "Ga", "As", "Ga", "As", "Ga", "As", "Ga", "As", "Ga", "As", "Ga", "As", "Ga", "As", "Ga", "As", "Ga", "As", "Ga", "As", "Ga", "As", "Ga", "As", "Ga", "As", "As", "As", "As", "Ga", "Ga", "Ga", "Ga", "As", "Ga", "As", "Ga", "As", "Pt", "Ga", "As", "Ga", "As", "Y", "Y", "Y", "Y", "Pt", "Pt", "Pt", "Pt", "Pt", "Pt", "Pt", "Pt", "Pt", "Pt", "Pt", "Pt", "Y", "Pt", "Y", "Pt", "Y", "Pt", "Y", "Pt", "Pt", "Pt", "Pt", "Pt", "Pt", "Pt", "Pt", "Pt", "Y", "Pt", "Y", "Pt", "Y", "Pt", "Y", "Pt"], "cartesian_positions_angstrom": [[-11.172, 3.513, -16.156], [-11.178, 0.679, -16.16], [-8.079, 3.5, -16.1], [-2.123, 3.533, -16.081], [-8.066, 0.64, -16.081], [-2.128, 0.698, -16.059], [-5.14, 3.512, -16.0], [-5.144, 0.667, -15.972], [-9.656, 2.086, -14.32], [-0.624, 4.957, -14.235], [-3.591, 2.119, -14.15], [-6.629, 4.88, -14.077], [-9.687, 4.978, -13.996], [-0.596, 2.076, -13.916], [-3.581, 4.986, -13.831], [-6.709, 2.0, -13.82], [-11.93, 4.211, -12.034], [-9.804, 2.676, -12.002], [-7.644, 4.331, -11.89], [-3.123, 2.443, -11.815], [-5.245, 3.636, -11.734], [-5.863, 1.648, -10.164], [-4.262, 5.366, -10.18], [-2.149, 1.196, -10.005], [-0.004, 5.656, -10.074], [-10.006, 1.433, -9.947], [-7.886, 5.88, -9.996], [-2.057, 2.782, -8.062], [-5.985, 2.825, -8.012], [-10.002, 2.912, -7.995], [-0.035, 4.243, -8.043], [-7.964, 4.309, -8.048], [-4.021, 4.246, -7.993], [0.0, 0.0, -6.015], [-2.005, 1.418, -6.015], [-8.019, 0.0, -6.015], [-10.024, 1.418, -6.015], [-4.01, 0.0, -6.015], [-6.015, 1.418, -6.015], [-10.024, 2.835, -4.01], [0.0, 4.253, -4.01], [-6.015, 2.835, -4.01], [-8.019, 4.253, -4.01], [-2.005, 2.835, -4.01], [-4.01, 4.253, -4.01], [-8.019, 0.0, -2.005], [-10.024, 1.418, -2.005], [-4.01, 0.0, -2.005], [-6.015, 1.418, -2.005], [0.0, 0.0, -2.005], [-2.005, 1.418, -2.005], [-6.015, 2.835, 0.0], [-8.019, 4.253, 0.0], [-2.005, 2.835, 0.0], [-4.01, 4.253, 0.0], [-10.024, 2.835, 0.0], [-12.029, 4.253, 0.0], [-4.01, 0.0, 2.005], [-6.015, 1.418, 2.005], [0.0, 0.0, 2.005], [-2.005, 1.418, 2.005], [-8.019, 0.0, 2.005], [-10.024, 1.418, 2.005], [-2.005, 2.835, 4.01], [-4.01, 4.253, 4.01], [-10.024, 2.835, 4.01], [-12.029, 4.253, 4.01], [-6.015, 2.835, 4.01], [-8.019, 4.253, 4.01], [0.0, 0.0, 6.015], [-2.005, 1.418, 6.015], [-8.019, 0.0, 6.015], [-10.024, 1.418, 6.015], [-4.01, 0.0, 6.015], [-6.015, 1.418, 6.015], [-8.008, 4.244, 7.994], [-4.065, 4.306, 8.046], [-11.994, 4.241, 8.042], [-2.027, 2.911, 7.994], [-6.044, 2.824, 8.012], [-9.973, 2.78, 8.06], [-4.142, 5.878, 9.987], [-2.022, 1.431, 9.948], [-12.027, 5.65, 10.074], [-9.882, 1.19, 10.002], [-7.763, 5.361, 10.18], [-6.166, 1.645, 10.162], [-6.787, 3.628, 11.739], [-8.902, 2.43, 11.81], [-4.389, 4.334, 11.889], [-2.238, 2.67, 12.003], [-0.103, 4.202, 12.032], [-5.322, 1.994, 13.824], [-8.451, 4.983, 13.831], [-11.435, 2.069, 13.916], [-2.346, 4.972, 13.998], [-5.404, 4.872, 14.079], [-8.442, 2.117, 14.148], [-11.41, 4.947, 14.235], [-2.378, 2.081, 14.321], [-6.89, 0.658, 15.97], [-6.89, 3.503, 16.0], [-9.9, 0.692, 16.058], [-3.964, 0.631, 16.082], [-9.907, 3.523, 16.079], [-3.953, 3.491, 16.102], [-0.856, 3.504, 16.155], [-0.853, 0.67, 16.158], [-2.406, 4.911, 18.15], [-2.409, 2.071, 18.149], [-11.38, 2.092, 18.166], [-11.39, 4.93, 18.177], [-8.387, 4.926, 18.093], [-8.397, 2.089, 18.106], [-5.434, 2.075, 18.128], [-5.42, 4.913, 18.149], [-3.905, 0.665, 20.171], [-0.874, 0.666, 20.176], [-0.876, 3.493, 20.177], [-9.874, 3.508, 20.18], [-9.874, 0.665, 20.18], [-6.937, 0.666, 20.167], [-6.937, 3.507, 20.166], [-3.904, 3.494, 20.169], [-2.373, 4.908, 22.198], [-2.37, 2.068, 22.197], [-11.376, 2.074, 22.222], [-11.391, 4.911, 22.195], [-8.423, 4.923, 22.254], [-8.412, 2.086, 22.24], [-5.43, 2.09, 22.18], [-5.419, 4.928, 22.166]]}, "structure_relaxed_in_r2scan": {"lattice_angstrom": [[0.0, 5.671, 0.0], [-12.029, 0.0, 0.0], [-4.777, -0.005, 40.195]], "species": ["Pt", "Pt", "Pt", "Pt", "Pt", "Pt", "Pt", "Pt", "Pt", "Pt", "Pt", "Pt", "Y", "Y", "Y", "Y", "As", "Ga", "As", "Ga", "Pt", "As", "Ga", "As", "Ga", "As", "Ga", "Ga", "Ga", "Ga", "As", "As", "As", "Ga", "As", "Ga", "As", "Ga", "As", "Ga", "As", "Ga", "As", "Ga", "As", "Ga", "As", "Ga", "As", "Ga", "As", "Ga", "As", "Ga", "As", "Ga", "As", "Ga", "As", "Ga", "As", "Ga", "As", "Ga", "As", "Ga", "As", "Ga", "As", "Ga", "As", "Ga", "As", "Ga", "As", "As", "As", "As", "Ga", "Ga", "Ga", "Ga", "As", "Ga", "As", "Ga", "As", "Pt", "Ga", "As", "Ga", "As", "Y", "Y", "Y", "Y", "Pt", "Pt", "Pt", "Pt", "Pt", "Pt", "Pt", "Pt", "Pt", "Pt", "Pt", "Pt", "Y", "Pt", "Y", "Pt", "Y", "Pt", "Y", "Pt", "Pt", "Pt", "Pt", "Pt", "Pt", "Pt", "Pt", "Pt", "Y", "Pt", "Y", "Pt", "Y", "Pt", "Y", "Pt"], "cartesian_positions_angstrom": [[-11.204, 3.506, -16.109], [-11.221, 0.665, -16.123], [-8.068, 3.489, -16.059], [-2.113, 3.535, -16.04], [-8.036, 0.625, -16.037], [-2.123, 0.696, -16.009], [-5.143, 3.503, -15.983], [-5.134, 0.66, -15.944], [-9.656, 2.07, -14.321], [-0.637, 4.944, -14.153], [-3.603, 2.131, -14.123], [-6.594, 4.862, -14.038], [-9.7, 4.965, -14.046], [-0.594, 2.069, -13.952], [-3.589, 4.98, -13.868], [-6.7, 1.995, -13.877], [-11.946, 4.187, -11.973], [-9.829, 2.685, -12.007], [-7.649, 4.329, -11.898], [-3.07, 2.475, -11.8], [-5.263, 3.576, -11.772], [-5.851, 1.635, -10.143], [-4.267, 5.344, -10.207], [-2.158, 1.194, -9.986], [-0.005, 5.667, -10.046], [-10.01, 1.436, -9.957], [-7.889, 5.884, -9.996], [-2.055, 2.786, -8.055], [-5.982, 2.83, -8.009], [-10.004, 2.906, -7.995], [-0.032, 4.242, -8.034], [-7.965, 4.309, -8.053], [-4.02, 4.25, -7.999], [0.0, 0.0, -6.015], [-2.005, 1.418, -6.015], [-8.019, 0.0, -6.015], [-10.024, 1.418, -6.015], [-4.01, 0.0, -6.015], [-6.015, 1.418, -6.015], [-10.024, 2.835, -4.01], [0.0, 4.253, -4.01], [-6.015, 2.835, -4.01], [-8.019, 4.253, -4.01], [-2.005, 2.835, -4.01], [-4.01, 4.253, -4.01], [-8.019, 0.0, -2.005], [-10.024, 1.418, -2.005], [-4.01, 0.0, -2.005], [-6.015, 1.418, -2.005], [0.0, 0.0, -2.005], [-2.005, 1.418, -2.005], [-6.015, 2.835, 0.0], [-8.019, 4.253, 0.0], [-2.005, 2.835, 0.0], [-4.01, 4.253, 0.0], [-10.024, 2.835, 0.0], [-12.029, 4.253, 0.0], [-4.01, 0.0, 2.005], [-6.015, 1.418, 2.005], [0.0, 0.0, 2.005], [-2.005, 1.418, 2.005], [-8.019, 0.0, 2.005], [-10.024, 1.418, 2.005], [-2.005, 2.835, 4.01], [-4.01, 4.253, 4.01], [-10.024, 2.835, 4.01], [-12.029, 4.253, 4.01], [-6.015, 2.835, 4.01], [-8.019, 4.253, 4.01], [0.0, 0.0, 6.015], [-2.005, 1.418, 6.015], [-8.019, 0.0, 6.015], [-10.024, 1.418, 6.015], [-4.01, 0.0, 6.015], [-6.015, 1.418, 6.015], [-8.009, 4.25, 8.004], [-4.064, 4.308, 8.059], [-11.996, 4.243, 8.042], [-2.024, 2.902, 8.003], [-6.047, 2.828, 8.014], [-9.974, 2.784, 8.062], [-4.14, 5.88, 10.011], [-2.018, 1.434, 9.974], [-12.022, 5.662, 10.064], [-9.868, 1.192, 10.0], [-7.761, 5.34, 10.218], [-6.178, 1.635, 10.152], [-6.766, 3.572, 11.791], [-8.958, 2.466, 11.826], [-4.383, 4.328, 11.923], [-2.201, 2.68, 12.032], [-0.081, 4.185, 12.001], [-5.334, 1.991, 13.908], [-8.444, 4.972, 13.898], [-11.44, 2.065, 13.986], [-2.333, 4.959, 14.076], [-5.438, 4.857, 14.068], [-8.432, 2.123, 14.153], [-11.398, 4.939, 14.187], [-2.376, 2.064, 14.348], [-6.899, 0.654, 15.98], [-6.89, 3.497, 16.019], [-9.91, 0.689, 16.046], [-3.996, 0.62, 16.074], [-9.92, 3.528, 16.077], [-3.963, 3.482, 16.096], [-0.832, 3.5, 16.147], [-0.816, 0.659, 16.162], [-2.409, 4.9, 18.123], [-2.412, 2.052, 18.076], [-11.372, 2.09, 18.155], [-11.4, 4.925, 18.141], [-8.393, 4.933, 18.074], [-8.396, 2.099, 18.067], [-5.436, 2.072, 18.121], [-5.411, 4.91, 18.121], [-3.899, 0.661, 20.129], [-0.883, 0.661, 20.116], [-0.894, 3.482, 20.13], [-9.873, 3.517, 20.124], [-9.868, 0.663, 20.124], [-6.944, 0.663, 20.118], [-6.939, 3.517, 20.118], [-3.889, 3.483, 20.115], [-2.373, 4.901, 22.118], [-2.37, 2.052, 22.17], [-11.374, 2.073, 22.118], [-11.398, 4.91, 22.12], [-8.418, 4.933, 22.165], [-8.416, 2.099, 22.174], [-5.44, 2.09, 22.084], [-5.413, 4.926, 22.1]]}}, {"contact_face": "(110)", "contact_strains_percent": [-2.1, -2.1], "area_angstrom2": 68.2, "formula": "As36Ga37Pt39Y16", "electron_barrier_eV": 0.85, "hole_barrier_eV": 0.38, "interface_energy_J_per_m2": 0.41, "k_mesh": [4, 4, 1], "largest_force_eV_per_angstrom": 0.086, "relaxation_settled": true, "thickest_mixed_layer_angstrom": 2.6, "contact_atoms": 55, "contact_atoms_over_3.6_angstrom_from_the_semiconductors": 34, "structure_from_the_learned_potential": {"lattice_angstrom": [[4.01, 5.671, 0.0], [-8.019, 5.671, 0.0], [2.197, 1.955, 38.817]], "species": ["Y", "Y", "Pt", "Pt", "Pt", "Y", "Pt", "Pt", "Pt", "Pt", "Pt", "Pt", "Pt", "Y", "Y", "Pt", "As", "Y", "Ga", "As", "Ga", "As", "Pt", "Y", "As", "As", "As", "Ga", "Ga", "Ga", "Ga", "Ga", "Ga", "As", "As", "As", "Ga", "As", "Ga", "As", "Ga", "As", "Ga", "As", "Ga", "As", "Ga", "As", "Ga", "As", "Ga", "As", "Ga", "As", "Ga", "As", "Ga", "As", "Ga", "As", "Ga", "As", "Ga", "As", "Ga", "As", "Ga", "As", "Ga", "As", "Ga", "As", "Ga", "As", "Ga", "As", "Ga", "As", "As", "As", "As", "Ga", "Ga", "Ga", "Ga", "Ga", "Ga", "As", "As", "As", "Ga", "Pt", "Ga", "Pt", "Y", "Y", "Pt", "Y", "Pt", "Pt", "Pt", "Pt", "Pt", "Pt", "Y", "Pt", "Pt", "Pt", "Y", "Y", "Pt", "Pt", "Pt", "Pt", "Pt", "Pt", "Pt", "Pt", "Pt", "Y", "Y", "Y", "Pt", "Pt", "Pt", "Pt", "Pt", "Pt"], "cartesian_positions_angstrom": [[-6.557, 7.828, -17.272], [0.116, 5.826, -17.203], [-3.869, 8.741, -17.186], [2.791, 6.817, -17.198], [-2.538, 4.88, -17.142], [-1.196, 9.639, -17.105], [-4.454, 6.4, -15.77], [-3.333, 11.13, -15.76], [-0.579, 3.426, -15.674], [0.88, 8.143, -15.65], [2.119, 4.529, -15.656], [-1.849, 7.294, -15.588], [1.397, 2.2, -14.244], [-3.848, 8.784, -14.241], [-2.634, 4.898, -14.137], [0.131, 5.681, -14.097], [-5.8, 5.655, -13.86], [-1.286, 1.217, -13.688], [-0.428, 7.992, -13.453], [-0.414, 4.399, -12.042], [1.639, 2.96, -11.926], [-4.498, 10.243, -11.948], [-2.9, 3.518, -11.747], [-1.743, 9.839, -11.249], [1.909, 7.308, -10.155], [-1.876, 7.27, -10.087], [-5.938, 6.994, -10.115], [-3.455, 5.522, -10.231], [0.045, 5.741, -9.988], [3.863, 5.874, -9.916], [-6.008, 8.445, -8.066], [-2.028, 2.841, -8.02], [-2.0, 8.521, -7.991], [0.012, 4.236, -8.034], [-3.998, 4.315, -8.057], [-4.036, 9.941, -8.023], [-4.01, 5.671, -6.015], [-2.005, 7.088, -6.015], [0.0, 0.0, -6.015], [-6.015, 7.088, -6.015], [0.0, 5.671, -6.015], [-2.005, 1.418, -6.015], [-2.005, 8.506, -4.01], [-4.01, 4.253, -4.01], [2.005, 2.835, -4.01], [-4.01, 9.924, -4.01], [-2.005, 2.835, -4.01], [0.0, 4.253, -4.01], [-4.01, 5.671, -2.005], [-2.005, 7.088, -2.005], [0.0, 0.0, -2.005], [-6.015, 7.088, -2.005], [0.0, 5.671, -2.005], [-2.005, 1.418, -2.005], [-2.005, 8.506, 0.0], [-4.01, 4.253, 0.0], [2.005, 2.835, 0.0], [-4.01, 9.924, 0.0], [-2.005, 2.835, 0.0], [0.0, 4.253, 0.0], [-4.01, 5.671, 2.005], [-2.005, 7.088, 2.005], [0.0, 0.0, 2.005], [-6.015, 7.088, 2.005], [0.0, 5.671, 2.005], [-2.005, 1.418, 2.005], [-2.005, 8.506, 4.01], [-4.01, 4.253, 4.01], [2.005, 2.835, 4.01], [-4.01, 9.924, 4.01], [-2.005, 2.835, 4.01], [0.0, 4.253, 4.01], [-4.01, 5.671, 6.015], [-2.005, 7.088, 6.015], [0.0, 0.0, 6.015], [-6.015, 7.088, 6.015], [0.0, 5.671, 6.015], [-2.005, 1.418, 6.015], [-4.036, 9.867, 7.95], [-0.02, 4.158, 7.959], [-3.952, 4.36, 8.116], [-1.941, 8.614, 7.947], [-6.015, 8.412, 8.067], [-2.065, 2.787, 8.089], [-0.189, 5.493, 9.942], [-4.061, 11.19, 9.956], [-3.859, 5.915, 10.12], [-1.923, 7.431, 10.053], [1.914, 6.959, 10.14], [-6.112, 7.083, 10.142], [-1.674, 4.203, 11.721], [-4.622, 10.571, 12.237], [-3.825, 8.313, 12.236], [-1.55, 1.92, 12.497], [1.114, 3.154, 12.514], [-0.33, 6.955, 12.536], [-3.138, 5.938, 12.613], [-5.826, 5.033, 12.583], [-3.704, 3.575, 14.094], [-0.963, 4.55, 14.137], [-2.263, 8.285, 14.195], [1.608, 5.513, 14.195], [-5.085, 7.326, 14.218], [-7.681, 6.533, 14.22], [-4.354, 9.743, 15.578], [-5.696, 4.959, 15.616], [0.992, 3.152, 15.625], [-0.34, 6.884, 15.652], [-3.018, 5.91, 15.69], [-1.703, 2.203, 15.68], [1.667, 5.478, 17.144], [-3.697, 3.572, 17.171], [-5.02, 7.367, 17.129], [-7.696, 6.414, 17.132], [-1.022, 4.534, 17.17], [-2.367, 8.296, 17.15], [-1.688, 2.167, 18.647], [-3.027, 5.941, 18.677], [-4.354, 9.725, 18.598], [-0.358, 6.888, 18.654], [-5.693, 4.993, 18.634], [0.993, 3.108, 18.624], [-1.031, 4.508, 20.147], [-2.351, 8.298, 20.157], [-7.693, 6.433, 20.091], [1.641, 5.466, 20.097], [-3.687, 3.576, 20.177], [-5.009, 7.366, 20.127]]}, "structure_relaxed_in_r2scan": {"lattice_angstrom": [[4.01, 5.671, 0.0], [-8.019, 5.671, 0.0], [2.209, 1.944, 38.807]], "species": ["Y", "Y", "Pt", "Pt", "Pt", "Y", "Pt", "Pt", "Pt", "Pt", "Pt", "Pt", "Pt", "Y", "Y", "Pt", "As", "Y", "Ga", "As", "Ga", "As", "Pt", "Y", "As", "As", "As", "Ga", "Ga", "Ga", "Ga", "Ga", "Ga", "As", "As", "As", "Ga", "As", "Ga", "As", "Ga", "As", "Ga", "As", "Ga", "As", "Ga", "As", "Ga", "As", "Ga", "As", "Ga", "As", "Ga", "As", "Ga", "As", "Ga", "As", "Ga", "As", "Ga", "As", "Ga", "As", "Ga", "As", "Ga", "As", "Ga", "As", "Ga", "As", "Ga", "As", "Ga", "As", "As", "As", "As", "Ga", "Ga", "Ga", "Ga", "Ga", "Ga", "As", "As", "As", "Ga", "Pt", "Ga", "Pt", "Y", "Y", "Pt", "Y", "Pt", "Pt", "Pt", "Pt", "Pt", "Pt", "Y", "Pt", "Pt", "Pt", "Y", "Y", "Pt", "Pt", "Pt", "Pt", "Pt", "Pt", "Pt", "Pt", "Pt", "Y", "Y", "Y", "Pt", "Pt", "Pt", "Pt", "Pt", "Pt"], "cartesian_positions_angstrom": [[-6.562, 7.838, -17.287], [0.106, 5.847, -17.195], [-3.868, 8.747, -17.208], [2.79, 6.826, -17.205], [-2.549, 4.903, -17.152], [-1.2, 9.644, -17.138], [-4.477, 6.409, -15.761], [-3.307, 11.152, -15.77], [-0.573, 3.443, -15.673], [0.86, 8.177, -15.68], [2.116, 4.532, -15.655], [-1.86, 7.317, -15.571], [1.401, 2.213, -14.266], [-3.87, 8.833, -14.268], [-2.607, 4.891, -14.163], [0.15, 5.642, -14.049], [-5.798, 5.67, -13.828], [-1.255, 1.171, -13.798], [-0.394, 7.97, -13.48], [-0.432, 4.352, -12.007], [1.647, 2.903, -11.917], [-4.529, 10.241, -11.93], [-2.908, 3.521, -11.754], [-1.774, 9.83, -11.249], [1.903, 7.311, -10.135], [-1.889, 7.259, -10.096], [-5.934, 6.972, -10.083], [-3.431, 5.468, -10.208], [0.049, 5.747, -9.982], [3.855, 5.873, -9.895], [-6.004, 8.444, -8.057], [-2.031, 2.844, -8.012], [-2.004, 8.51, -8.001], [0.013, 4.236, -8.035], [-4.008, 4.303, -8.033], [-4.035, 9.935, -8.018], [-4.01, 5.671, -6.015], [-2.005, 7.088, -6.015], [0.0, 0.0, -6.015], [-6.015, 7.088, -6.015], [0.0, 5.671, -6.015], [-2.005, 1.418, -6.015], [-2.005, 8.506, -4.01], [-4.01, 4.253, -4.01], [2.005, 2.835, -4.01], [-4.01, 9.924, -4.01], [-2.005, 2.835, -4.01], [0.0, 4.253, -4.01], [-4.01, 5.671, -2.005], [-2.005, 7.088, -2.005], [0.0, 0.0, -2.005], [-6.015, 7.088, -2.005], [0.0, 5.671, -2.005], [-2.005, 1.418, -2.005], [-2.005, 8.506, 0.0], [-4.01, 4.253, 0.0], [2.005, 2.835, 0.0], [-4.01, 9.924, 0.0], [-2.005, 2.835, 0.0], [0.0, 4.253, 0.0], [-4.01, 5.671, 2.005], [-2.005, 7.088, 2.005], [0.0, 0.0, 2.005], [-6.015, 7.088, 2.005], [0.0, 5.671, 2.005], [-2.005, 1.418, 2.005], [-2.005, 8.506, 4.01], [-4.01, 4.253, 4.01], [2.005, 2.835, 4.01], [-4.01, 9.924, 4.01], [-2.005, 2.835, 4.01], [0.0, 4.253, 4.01], [-4.01, 5.671, 6.015], [-2.005, 7.088, 6.015], [0.0, 0.0, 6.015], [-6.015, 7.088, 6.015], [0.0, 5.671, 6.015], [-2.005, 1.418, 6.015], [-4.048, 9.869, 7.948], [-0.027, 4.169, 7.939], [-3.976, 4.359, 8.102], [-1.968, 8.605, 7.963], [-6.03, 8.425, 8.05], [-2.071, 2.798, 8.075], [-0.184, 5.502, 9.938], [-4.062, 11.223, 9.944], [-3.914, 5.888, 10.107], [-1.948, 7.385, 10.081], [1.912, 6.983, 10.11], [-6.123, 7.105, 10.13], [-1.644, 4.2, 11.732], [-4.641, 10.597, 12.217], [-3.815, 8.351, 12.263], [-1.541, 1.905, 12.501], [1.134, 3.13, 12.555], [-0.297, 6.942, 12.576], [-3.13, 5.943, 12.58], [-5.836, 5.025, 12.607], [-3.684, 3.588, 14.052], [-0.95, 4.546, 14.145], [-2.249, 8.276, 14.201], [1.624, 5.492, 14.197], [-5.051, 7.31, 14.215], [-7.665, 6.515, 14.214], [-4.341, 9.735, 15.598], [-5.695, 4.957, 15.626], [1.013, 3.14, 15.635], [-0.332, 6.896, 15.661], [-3.013, 5.9, 15.684], [-1.69, 2.192, 15.67], [1.675, 5.472, 17.133], [-3.693, 3.571, 17.172], [-5.01, 7.361, 17.128], [-7.684, 6.417, 17.136], [-1.006, 4.53, 17.148], [-2.361, 8.293, 17.142], [-1.676, 2.168, 18.632], [-3.019, 5.935, 18.671], [-4.345, 9.727, 18.599], [-0.346, 6.885, 18.642], [-5.687, 4.989, 18.624], [1.008, 3.108, 18.626], [-1.022, 4.51, 20.148], [-2.338, 8.288, 20.157], [-7.68, 6.437, 20.1], [1.644, 5.471, 20.094], [-3.681, 3.571, 20.174], [-4.996, 7.358, 20.134]]}}], "notes_on_the_results": {"notes": ["in cell 1 the two interfaces together are rich in the semiconductor's anions, as the search could choose among a face's endings and add atoms; a real contact with fewer to draw on could have another barrier", "the chemical potentials given are in the middle of the range that the two crystals allow; the search could add or remove atoms at those, as if from a reservoir, and the interface energy includes what that gained; had the two crystals been their only source, with pure elements left over, the same cells would give about 1.0 J/m², or less if those elements reacted in turn", "in 1 of its 3 cells the two crystals have mixed, so the interface isn't abrupt: the barrier there is that of the mixed layer found, and not of the contact's own crystal and face, and the interface energy includes the heat of that reaction, as far as this thin cell and short search let it go", "the calculated gap is 0.2 to 0.4 eV narrower than the measured one"]}, "run_times": ["structure search with the learned potential PET-MAD, 3 runs (86 to 132 atoms): 511 to 811 s each on 16 vCPUs (AMD EPYC).", "r²SCAN relaxation in our DFT code, 3 runs (86 to 132 atoms): 71 to 160 s each on 16 vCPUs (AMD EPYC, Intel Xeon).", "r²SCAN single point in our DFT code (86 atoms): 615 s on 16 vCPUs (Intel Xeon).", "r²SCAN single point in our DFT code, 2 runs (128 to 132 atoms): 230 to 273 s each on 16 vCPUs (AMD EPYC, Intel Xeon)."]}